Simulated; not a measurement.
{"what": "Modifying a surface, as before an etch: added I, on bare NbN(100)", "coverage": "8 I atoms in the cell, which is 10.3 per nm², or 1 for each (1×1) cell of the unreconstructed face", "series": "The coverage changes, through 1, 2, 4, 6 and 8 in the cell.", "method": "Plane-wave PAW DFT in our DFT code, with a smooth cutoff centred on 570 eV, a shifted 4×4 mesh, a dipole correction, and Gaussian smearing of 0.2 eV, extrapolated to zero. Slabs and gases were relaxed in r²SCAN+rVV10. RPBE and rev-vdW-DF2 are single points on the r²SCAN+rVV10 structures and lattice, and of those only rev-vdW-DF2 has dispersion. The cell keeps the untreated lattice, so a modified layer can be strained. Energies have no zero-point, thermal or spin–orbit terms, and none is a barrier. Each slab's energy had a search for lower electronic states, spin-polarised ones included. Each gas is the lowest of a few shapes, in each functional's own lowest spin, which needn't be the measured ground state.", "starting_surface": "Nb₃₂N₃₂, over 77.5 Å². The slab was cut from the bulk crystal, with 4 atomic layers. The lowest 2 are held at the bulk's places.", "search": "Basin hopping with short anneals, on the learned potentials PET-MAD-XS and PET-MAD-S (1.6), which have no spin, tried 9,864 structures, with the added atoms on the surface, in its bonds and beneath it. From the lowest, 400 more were tried on another learned potential. The lowest structures on like materials and with other added elements were also tried here, first on a learned potential. The surface's own atoms could move, but none was added or lost. A structure didn't count if a molecule had come off, if two like added atoms had bonded, if one lay among the held atoms, or if it stood over 6 Å above the starting top. DFT calculated 20 of them and relaxed 7, with PET-MAD-S choosing the optimiser's steps. DFT ranked them without spin, apart from the few that had a search for lower states, and then tried 19 of the others again with spin. The lowest in this cell needn't be the real surface's form, nor one that it can reach.", "known_errors": "This surface's values haven't been checked against measurements. On elemental metals, r²SCAN+rVV10 overbound 14 measured adatoms by a mean 12% of their bonds (0.41 eV), and RPBE erred by 5%. Against nine measured enthalpies of reactions among main-group gases, the bare electronic energies were off by a mean 2% (0.16 eV) in r²SCAN+rVV10, 8% in RPBE, 5% in rev-vdW-DF2 and 2% in HSE06. Against four of tungsten's fluorides, which also lack spin–orbit coupling, r²SCAN+rVV10 overbound by a mean 7% (0.9 eV). Removal energies haven't been checked against measurements, and aren't etch rates. They can jump by several eV between coverages, with how well the hole heals. Of about 1,600 whose remaining atoms another calculation also reached, a fifth were over 10% lower with the rest in its lowest known form. RPBE's removal energies can be far below the others'. In one test each on Si, TiN and HfO₂, relaxing the slabs in RPBE at its own volume raised them by 1, 5 and 19% (up to 0.65 eV), which closed under a fifth of that difference. A second search, twice as hard and from another seed, ended over 0.05 eV a cell above or below the first in 3 of 78 plain overlayers, and in 33 of 76 rebuilt layers. Those 33 differed by a median 3% of the mean reaction energy (0.04 eV), and four by over 10%. On the same structures and one k-point, VASP differed from our DFT code by a mean 0.7% in both 173 reaction energies (0.01 eV) and 100 removal energies (0.03 eV). Lower structures can still have been missed. A rebuilt layer's shift of levels depends on the structure that its search ended in, which all the methods share. In 76 such layers a second search moved it by a mean 22% (0.24 eV) in r²SCAN+rVV10, and by up to 2 eV, with a change of sign. It moved 78 plain overlayers' shifts by a mean 4%, and seven of those by 0.05 to 0.5 eV.", "doubts": ["Some of these results are doubtful; see the notes after them."], "lowest_structure_in_r²SCAN+rVV10": "Back bonds broken in the cell: 5. Added atoms that lie beneath a neighbour: 3. Atoms other than H, N, O, S and halogens that lie over 1.2 Å from the starting places that they best match: 1 Nb (up to 6.7 Å; 1 lifted by over 1.5 Å, and at most 4.7).", "reaction_energies_eV (negative is downhill)": [{"reaction": "1/2 I₂(g) → I(surface)", "mean_from_the_starting_surface": {"r²SCAN+rVV10": -1.23, "RPBE": -0.64, "rev-vdW-DF2": -1.05}, "methods_on_its_sign": "they agree", "mean_from_6_to_8_in_the_cell": {"r²SCAN+rVV10": -0.34, "RPBE": -0.37, "rev-vdW-DF2": -0.07}}, {"reaction": "I(g) → I(surface)", "mean_from_the_starting_surface": {"r²SCAN+rVV10": -2.27, "RPBE": -1.63, "rev-vdW-DF2": -2.17}, "methods_on_its_sign": "they agree"}, {"reaction": "HI(g) → I(surface) + 1/2 H₂(g)", "mean_from_the_starting_surface": {"r²SCAN+rVV10": -1.18, "RPBE": -0.6, "rev-vdW-DF2": -1.05}, "methods_on_its_sign": "they agree"}], "taking_off_an_atom": {"about": "The energy to take one atom of the surface into the gas, alone or with ligands from within 5 Å. PET-MAD-S ranked up to 12 unlike atoms that have enough within that reach, mostly with only their own and the nearest others, and DFT relaxed what the easiest of those left behind. That had no further search, so each value is an upper bound on its reaction's energy in this cell. A lone atom was taken from a modified site. Bonds and moves are net changes, since a like atom can drop into the hole. Only these products were tried.", "from_this_surface": [{"leaves_as": "NbI₃(g)", "its_unpaired_electrons_in_r²SCAN+rVV10": 2, "energy_eV": {"r²SCAN+rVV10": 2.55, "RPBE": 1.36, "rev-vdW-DF2": 2.82}, "methods_on_the_sign": "they agree", "bonds_cut": {"Nb–I": 3}, "net_bonds_gained_by_the_rest": {"Nb–I": 1, "Nb–N": -1}, "its_ligands": "It had 3 of its 3 ligands already.", "atoms_tried": 1, "largest_move_of_the_rest_Å": 0.76}, {"leaves_as": "NbI₅(g)", "its_unpaired_electrons_in_r²SCAN+rVV10": 0, "energy_eV": {"r²SCAN+rVV10": 2.07, "RPBE": -0.35, "rev-vdW-DF2": 1.99}, "methods_on_the_sign": "they disagree, though the two with dispersion agree", "bonds_cut": {"Nb–I": 4}, "net_bonds_gained_by_the_rest": {"Nb–I": -1}, "its_ligands": "It had 5 of its 5 ligands, but by the net change it left 1 of those behind, and took 1 from other atoms.", "atoms_tried": 1, "largest_move_of_the_rest_Å": 1.47}], "from_the_starting_surface": [{"leaves_as": "Nb(g)", "its_unpaired_electrons_in_r²SCAN+rVV10": 5, "energy_eV": {"r²SCAN+rVV10": 8.64, "RPBE": 7.92, "rev-vdW-DF2": 9.38}, "methods_on_the_sign": "they agree", "bonds_cut": {"Nb–N": 5}, "atoms_tried": 1, "largest_move_of_the_rest_Å": 0.2}]}, "the_modified_layer": {"about": "All in r²SCAN+rVV10, as means over each group. For the surface's own atoms, two numbers are the values before and after the modification. Bonds are judged by distance. A back bond joins two of the starting surface's atoms, other than H and terminal groups, and counts as broken once it's 25% longer or another atom has gone into it. ICOHP (more negative for a stronger covalent bond, and not a bond energy) and the bond order ICOBI come from our DFT code's own, still provisional projection, and compare only between bonds of the same elements. Bader's charges are left out where their basins are in doubt. Löwdin's depend on the projection, and show only trends.", "added_atoms": [{"atoms": "5 I, bonded to 1 Nb", "height_over_those_Å": 1.89, "Bader_charge_e": -0.37, "Löwdin_charge_e": -0.13, "I–Nb": {"length_Å": 2.713, "range_Å": [2.66, 2.79], "ICOHP_eV": -3.72, "ICOBI": 0.94}}, {"atoms": "2 I, bonded to 2 Nb, with at least one of those over 0.6 Å above it", "height_over_those_Å": 0.55, "Bader_charge_e": -0.4, "Löwdin_charge_e": -0.03, "I–Nb": {"length_Å": 2.846, "range_Å": [2.8, 2.88], "ICOHP_eV": -2.71, "ICOBI": 0.57}}, {"atoms": "1 I, bonded to 3 Nb, with at least one of those over 0.6 Å above it", "height_over_those_Å": 1.22, "Bader_charge_e": -0.5, "Löwdin_charge_e": -0.17, "I–Nb": {"length_Å": 3.108, "range_Å": [3.04, 3.18], "ICOHP_eV": -1.57, "ICOBI": 0.34}}], "lowest_and_highest_added_atom_over_the_starting_top_Å": [2.57, 5.81], "mean_distance_to_the_nearest_like_added_atom_Å": {"I": 3.71}, "the_surface's_atoms": [{"atoms": "6 Nb, bonded to 1 I of the added atoms", "rise_Å": 0.13, "Bader_charge_e": [1.81, 1.94], "change_of_Löwdin_charge_e": 0.03, "back_bonds_an_atom": {"before": 5.0, "kept": 5.0}, "kept_back_bonds": {"to": "N", "length_Å": [2.19, 2.205], "ICOHP_eV": [-3.76, -3.72], "ICOBI": [0.57, 0.559]}}, {"atoms": "1 lifted Nb, bonded to 6 I of the added atoms", "rise_Å": 4.75, "Bader_charge_e": [1.81, 1.7], "change_of_Löwdin_charge_e": -0.28, "back_bonds_an_atom": {"before": 5.0, "kept": 0.0, "broken": 5.0}}], "broken_back_bonds_in_the_cell": 5}, "levels_eV": {"work_function_before_and_after": {"r²SCAN+rVV10": [3.18, 5.12], "RPBE": [3.0, 4.92], "rev-vdW-DF2": [3.56, 5.16]}, "its_change": {"r²SCAN+rVV10": 1.94, "RPBE": 1.92, "rev-vdW-DF2": 1.6}}, "other_structures": {"others_that_r²SCAN+rVV10_relaxed_to_within_0.01_to_0.2_eV_a_cell": 4}, "structure": {"about": "Relaxed in r²SCAN+rVV10, in Cartesian Å, and without its 32 deepest atoms.", "cell": [[8.805, 0.0, 0.0], [0.0, 8.805, 0.0], [0.0, 0.0, 26.0]], "added": ["I 6.86 4.17 14.57", "I 1.97 3.05 14.48", "I 7.95 0.27 14.46", "I 0.32 4.64 11.43", "I 3.94 4.50 11.41", "I 6.40 1.92 11.41", "I 6.50 7.08 11.40", "I 1.36 0.87 11.33"], "others": ["Nb 8.48 2.57 13.20", "N 8.75 6.61 8.68", "N 4.38 6.59 8.68", "N 4.36 2.17 8.67", "Nb 4.23 4.59 8.66", "N 2.24 8.66 8.65", "Nb 6.55 6.72 8.63", "N 2.17 4.31 8.60", "N 6.58 4.44 8.60", "Nb 0.25 8.72 8.58", "N 6.60 8.80 8.57", "Nb 0.11 4.54 8.56", "Nb 6.47 2.09 8.53", "Nb 2.25 2.07 8.52", "N 0.01 2.17 8.51", "Nb 4.27 8.68 8.51", "Nb 0.08 6.51 6.56", "Nb 6.51 4.50 6.53", "Nb 2.13 4.51 6.52", "Nb 2.08 0.04 6.52", "Nb 4.46 6.48 6.51", "Nb 4.55 2.10 6.49", "Nb 0.11 2.07 6.45", "N 6.67 6.70 6.44", "N 4.29 8.70 6.44", "N 4.33 4.28 6.44", "Nb 6.49 0.15 6.44", "N 8.67 8.70 6.43", "N 2.31 2.28 6.41", "N 8.74 4.30 6.40", "N 6.74 2.33 6.38", "N 2.23 6.64 6.36"]}, "notes_on_the_results": {"doubts": ["In r²SCAN+rVV10 the work function of the slab's held back has moved by -0.26 eV (8%), so the slab is thin for this layer."]}, "run_times": ["r²SCAN+rVV10 relaxation of the starting surface in our DFT code, with other functionals' single points (64 atoms): 2,398 s on 16 vCPUs (Intel Xeon).", "r²SCAN+rVV10 relaxations of a gas in our DFT code, with other functionals' single points, 7 runs (1 to 6 atoms): 29 to 1,818 s each on 8 vCPUs (AMD EPYC, AMD EPYC 9755, Intel Xeon).", "relaxations with the treatment undone, on the learned potential PET-MAD-S (1.6): 26 s on 32 vCPUs (Intel Xeon 6975P-C).", "r²SCAN+rVV10 relaxations of the surfaces that products leave behind, in our DFT code, with other functionals' single points, 2 runs (63 to 66 atoms): 1,122 to 3,169 s each on 32 vCPUs (Intel Xeon 6975P-C).", "basin hopping on the learned potentials PET-MAD-XS and PET-MAD-S (1.6), 2 runs (72 atoms): 929 s each on 16 vCPUs (Intel Xeon).", "random changes to structures, with no calculation, 2 runs: 5 to 6 s each on 4 vCPUs (AMD EPYC).", "relaxations with a learned potential, and not DFT, 4 runs (72 atoms): 2 to 36 s each on one shared H100.", "r²SCAN+rVV10 relaxations of a coverage's candidates in our DFT code, with other functionals' single points, 2 runs (72 atoms): 4,132 to 12,106 s each on 32 vCPUs (AMD EPYC 9755, Intel Xeon Platinum 8259CL)."]}